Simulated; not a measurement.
{"formula": "C28H22CuN4O6", "space_group": "P-1", "property": "magnetic ground state among collinear orders", "method": {"name": "r²SCAN+rVV10", "program": "dft", "known_error": "On insulators without a U in our tests, it told rightly whether a magnet has a net moment or is an antiferromagnet in 124 of 135, missed measured ordered moments by 0.4 μB on average, and gave an order to 9 of 22 that really have none. Its competing phases and elements may have used any of our builds. Put on one zero, their energies agreed within 0.13 meV per atom in nine of ten, but about one magnetic run in fifty ended in another state."}, "notes": ["The moments are spins alone, and a site's is that within a sphere whose radius is about 0.4 of its atom's shortest bond.", "A label such as N1 counts that element's sites, in the structure's order.", "r²SCAN binds monovalent Cu in oxides too weakly against divalent Cu and the metal, by about 0.1 eV for each Cu atom in our test against measurement. So it makes Cu₂O unstable against CuO and Cu, though the real one is stable.", "Without a U, the gap in r²SCAN+rVV10 of a compound with moments on an open d shell can be several times too narrow."], "caution": "Some of these results are doubtful; see the notes after them.", "structure": {"cell": {"a": 8.15, "b": 8.172, "c": 10.934, "alpha": 69.1, "beta": 75.6, "gamma": 59.66}, "sites": [["N", "2i", 0.2719, 0.8669, 0.0346], ["N", "2i", 0.416, 0.3036, 0.9883], ["H", "2i", 0.1512, 0.3354, 0.087], ["H", "2i", 0.1544, 0.5028, 0.6604], ["H", "2i", 0.1699, 0.7774, 0.636], ["H", "2i", 0.1482, 0.5494, 0.9609], ["H", "2i", 0.2373, 0.481, 0.1121], ["H", "2i", 0.26, 0.9614, 0.1985], ["H", "2i", 0.2897, 0.6586, 0.4474], ["H", "2i", 0.3829, 0.1976, 0.2939], ["H", "2i", 0.4039, 0.5068, 0.2656], ["H", "2i", 0.4089, 0.7123, 0.8867], ["H", "2i", 0.3476, 0.2475, 0.8353], ["Cu", "1a", 0, 0, 0], ["C", "2i", 0.1237, 0.1717, 0.7207], ["C", "2i", 0.1213, 0.9817, 0.7347], ["C", "2i", 0.1762, 0.9107, 0.6267], ["C", "2i", 0.1971, 0.2663, 0.5946], ["C", "2i", 0.207, 0.4381, 0.5789], ["C", "2i", 0.2262, 0.4243, 0.0401], ["C", "2i", 0.2471, 1.0008, 0.5026], ["C", "2i", 0.2597, 0.1819, 0.4898], ["C", "2i", 0.2812, 0.5248, 0.4605], ["C", "2i", 0.3337, 0.2686, 0.372], ["C", "2i", 0.3474, 0.881, 0.1275], ["C", "2i", 0.3451, 0.4387, 0.3575], ["C", "2i", 0.4183, 0.7547, 0.9664], ["C", "2i", 0.4583, 0.2244, 0.8861], ["O", "2i", 0.0675, 0.2395, 0.8157], ["O", "2i", 0.0688, 0.8943, 0.8482], ["O", "2i", 0.2996, 0.9333, 0.4069]], "relaxed_in": "r²SCAN+rVV10", "starting_structure": "a measured one from the Crystallography Open Database"}, "values": {"magnetic_order": "ferromagnetic", "kind_of_order_is_decided_in_this_method": false, "net_moment_μB_per_formula_unit": 1.0, "magnetisation_T": 0.02, "site_moments_μB": {"N1": 0.05, "Cu": 0.68, "O2": 0.06}}, "ground_state": {"method": "r²SCAN+rVV10", "program": "dft", "energy_above_hull_meV_per_atom": 240}, "notes_on_the_results": {"notes": ["The crystal's relaxation moved far from the starting structure.", "Its volume ends 6% smaller than in the measured structure from which it began. The calculation leaves out thermal and zero-point expansion.", "The magnetic order is undecided, since the lowest states are too close to rank with confidence. One of them has opposed spins and no net moment, and the values are for another. The spins lie 8.1 Å or more apart and hardly couple, so they would be paramagnetic at all but the lowest temperatures.", "This is the lowest state found from 13 collinear starts. With the full k-points, and relaxed only where that promised a gain, the best other state, in which the share of Cu–Cu pairs that are opposed is all at 8.12 Å, all at 8.15 Å and all at 10.93 Å, lies within 0.1 meV per Cu of it."]}}